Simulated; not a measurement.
{"material": "amorphous Ge₃₂P₁₂S₃₈Te₁₈", "nominal_atomic_percent": {"Ge": 32.0, "P": 12.0, "S": 38.0, "Te": 18.0}, "how_its_cells_were_made": "A learned potential (a NEP) cooled 6 melts of about 100 atoms (starting temperature 1200 K) at 0.7 K/ps, under 0.3 GPa, and another, PET-MAD, annealed them. VASP, in r²SCAN+rVV10 without spin, then relaxed each glass's atoms and volume at 0 K. The melts were cooled under a load, which was chosen to bring six trial glasses near their measured densities. So fast a quench leaves more disorder than a real glass has, and the composition may really crystallise or unmix.", "cell": "Number 1 of 6. One cell's values scatter about the glass's.", "atoms_in_the_cell": {"Ge": 32, "P": 12, "S": 38, "Te": 18}, "structure": {"method": "A learned potential's quench, last relaxed in r²SCAN+rVV10 by our DFT code.", "cubic_cell_side_angstrom": 13.985, "positions_angstrom": {"Ge": [[9.07, 9.16, 6.68], [2.89, 10.61, 3.69], [1.14, 13.84, 10.04], [3.31, 12.0, 11.81], [13.29, 8.26, 12.84], [5.52, 5.22, 9.66], [13.67, 13.52, 2.55], [2.73, 5.96, 7.28], [2.69, 8.25, 12.39], [8.97, 10.74, 10.25], [10.61, 0.72, 1.66], [12.13, 4.09, 6.74], [0.59, 3.11, 1.33], [5.92, 3.48, 3.38], [6.83, 1.26, 8.89], [3.77, 0.25, 2.04], [9.1, 5.71, 6.5], [11.84, 7.11, 7.97], [10.37, 4.72, 13.77], [8.78, 12.59, 2.81], [2.52, 9.25, 6.68], [1.94, 5.0, 10.22], [10.69, 0.89, 7.77], [5.82, 9.32, 12.58], [13.24, 4.57, 12.24], [2.49, 2.47, 4.32], [9.4, 3.6, 10.19], [7.61, 9.5, 2.05], [7.86, 6.26, 3.03], [7.16, 6.15, 13.25], [11.9, 12.9, 10.28], [1.6, 13.97, 0.95]], "P": [[0.57, 10.75, 3.17], [3.14, 1.23, 10.41], [13.91, 5.15, 0.42], [12.35, 13.09, 7.94], [1.65, 7.75, 5.08], [10.83, 10.77, 13.05], [13.89, 8.84, 4.29], [13.1, 9.69, 6.18], [11.97, 10.66, 11.07], [9.08, 9.52, 12.31], [9.27, 4.35, 3.04], [0.43, 2.05, 5.33]], "S": [[2.09, 11.81, 9.95], [0.38, 3.85, 6.42], [13.44, 13.91, 11.55], [4.36, 8.67, 0.08], [11.99, 5.68, 1.12], [12.2, 13.12, 0.95], [8.03, 3.13, 4.18], [0.18, 0.22, 8.02], [3.49, 4.13, 8.8], [7.58, 10.45, 13.58], [12.69, 6.6, 11.43], [13.81, 9.83, 11.27], [6.69, 7.68, 11.41], [10.17, 13.89, 3.89], [1.06, 6.53, 8.91], [2.38, 3.8, 2.52], [11.46, 3.2, 12.56], [1.08, 8.15, 0.13], [10.95, 1.85, 9.7], [1.25, 1.79, 13.65], [9.57, 10.5, 2.63], [0.4, 3.43, 10.72], [9.4, 7.33, 8.17], [3.88, 0.22, 12.08], [3.41, 11.13, 5.8], [11.6, 4.85, 8.73], [11.02, 2.3, 6.03], [3.08, 0.31, 4.15], [0.57, 9.71, 7.73], [8.7, 7.51, 1.41], [10.9, 9.66, 9.6], [5.84, 5.48, 2.39], [9.32, 5.99, 12.32], [9.7, 12.91, 10.77], [5.11, 10.85, 11.1], [8.78, 3.73, 1.03], [11.77, 9.22, 0.18], [8.69, 13.56, 0.83]], "Te": [[6.55, 12.57, 4.23], [11.67, 6.19, 5.27], [13.34, 11.98, 4.94], [7.27, 3.72, 8.08], [7.62, 1.62, 11.41], [4.32, 8.1, 8.12], [5.7, 3.66, 11.9], [1.92, 11.56, 13.94], [8.36, 13.8, 7.31], [12.94, 2.26, 3.19], [4.47, 0.18, 8.48], [3.32, 8.05, 3.3], [7.19, 10.22, 8.43], [7.21, 7.41, 5.32], [4.54, 3.45, 5.57], [3.11, 5.54, 12.46], [4.85, 11.78, 2.16], [5.62, 1.91, 1.36]]}}, "density": {"method": "The volume that VASP's r²SCAN+rVV10 gave after the learned potential's quench.", "known_error": "It was about 4% under the measured density in 32 chalcogenide glasses and films.", "g_per_cm3": 3.77}, "thermal_conductivity": {"method": "Calculated by the harmonic theory of Allen and Feldman, in r²SCAN+rVV10 without spin, by our plane-wave PAW DFT code. That relaxed the cell's atoms again at its volume, to 0.003 eV/Å, and found its force constants by perturbation theory, at 300 eV and Γ. They were interpolated to 4×4×4 wavevectors, with the long-ranged forces of the Born charges. A mode's diffusivity sums its couplings to the others by the heat flux, and we gave that sum's delta function a Gaussian's standard deviation of 0.53 meV, which is four spacings of the lower half of the modes. The modes have Bose–Einstein statistics, and the structure is frozen at every temperature. Anharmonicity, the long free paths of sound waves, any electrons' heat and a film's interfaces are left out.", "known_error": "It usually reads low, and it failed its check on changes. For about 35 chalcogenide glasses and films at room temperature, it gave a median of about 0.75 of the measured value, and 0.6 to 1.15 for eight in ten. Most bulk selenides read about 0.7, as did Ge₂Sb₂Te₅, the best-measured film, while one laboratory's films and two Te-rich glasses mostly read high. It followed the changes among bulk Ge–Ga–Se glasses, but among like tellurides it did worse than assuming none. Other temperatures are unchecked, and many such glasses soften or crystallise below 600 K.", "at_300_k_w_per_m_k": 0.165, "along_x_y_and_z_at_300_k_w_per_m_k": [0.203, 0.161, 0.13], "by_temperature_w_per_m_k": {"100 K": 0.141, "150 K": 0.154, "200 K": 0.16, "250 K": 0.163, "300 K": 0.165, "400 K": 0.167, "500 K": 0.168, "600 K": 0.168}}, "dielectric_response": {"method": "Perturbation theory in r²SCAN+rVV10 by our DFT code, on one shifted k-point, with the ions' part from the harmonic modes at Γ. One soft mode can dominate that part in a cell.", "known_error": "These weren't checked against measurements, and defect levels in a quenched cell's gap can inflate them. In 99 chalcogenide cells the electronic constant was a median 6% above that of a method in VASP, and the static one 9%. In this cell, the program warned that the k-points may be too few for this response.", "electronic_dielectric_constant": 8.43, "static_dielectric_constant": 12.9, "mean_born_charges_e": {"Ge": 2.29, "P": 0.37, "S": -1.73, "Te": -0.67}}, "run_times": ["r²SCAN+rVV10 relaxation, perturbation theory with a field and Allen–Feldman sums in our DFT code (100 atoms): 764 s on 16 vCPUs (AMD EPYC)."]}